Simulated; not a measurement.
{"formula": "TlNpTiCl6", "space_group": "P-31c", "property": "magnetic ground state among collinear orders", "method": {"name": "r²SCAN+U (U = 1 eV on Np and 1.4 eV on Ti)", "program": "dft", "known_error": "Our tests don't give its error for the magnetic order of a compound of Np or Pu, and it can choose the wrong order, or give one to a crystal that really has none."}, "notes": ["The moments are spins alone, and a site's is that within a sphere whose radius is about 0.4 of its atom's shortest bond.", "The values with spin–orbit coupling rest on a further run, with no atom moved and the spins started along c. All the others leave it out. A small change in an actinide's spin doesn't show that the coupling matters little.", "The moments on neptunium are the spins alone, without the orbital moment, which opposes the spin and is usually as large or larger. The real moments on neptunium, and their order, may be quite different, or they may vanish.", "In our tests on five chlorides and bromides, the gap in r²SCAN with a U was up to 1.5 eV too narrow."], "caution": "Some of these results are doubtful; see the notes after them.", "values": {"magnetic_order": "antiferromagnetic", "kind_of_order_is_decided_in_this_method": false, "net_moment_μB_per_formula_unit": 0.0, "site_moments_μB": {"Np": [3.7, -3.7], "Ti": [1.57, -1.57]}, "with_spin_orbit": {"sizes_of_spin_moments_μB": {"Np": 3.57, "Ti": 1.57}}, "without_it_on_the_same_k_points": {"sizes_of_spin_moments_μB": {"Np": 3.7, "Ti": 1.57}}, "list_of_orders": [{"order": "spins opposed in all of the Np–Ti pairs at 3.98 Å, all at 4.03 Å and half at 6.93 Å", "energy_meV_per_magnetic_atom": -4.1}, {"order": "the ground state's order (spins opposed in all of the Np–Ti pairs at 3.98 Å, all at 4.03 Å and none at 6.93 Å)", "energy_meV_per_magnetic_atom": -4.0}, {"order": "Np opposed to Ti (spins opposed in all of the Np–Ti pairs at 3.98 Å, all at 4.03 Å and all at 6.93 Å)", "energy_meV_per_magnetic_atom": -3.8}, {"order": "spins opposed in none of the Np–Ti pairs at 3.98 Å, all at 4.03 Å and half at 6.93 Å", "energy_meV_per_magnetic_atom": -3.7}, {"order": "parallel spins", "energy_meV_per_magnetic_atom": 0}]}, "structure": {"cell": {"a": 6.94, "c": 13.874}, "sites": [["Tl", "2b", 0, 0, 0], ["Np", "2c", "1/3", "2/3", 0.25], ["Ti", "2d", "2/3", "1/3", 0.25], ["Cl", "12i", 0.0202, 0.3723, 0.6433]], "relaxed_in": "r²SCAN+U (U = 1 eV on Np and 1.4 eV on Ti)", "starting_structure": "a calculated one from the Alexandria database"}, "ground_state": {"method": "r²SCAN+U", "program": "dft", "energy_above_hull_meV_per_atom": 50}, "notes_on_the_results": {"notes": ["By their coarse meshes of k-points, the list's energies can be several meV off.", "The magnetic order is undecided, since the lowest states are too close to rank with confidence. One of them has a net moment of 2.0 μB per formula unit, and the values are for another. Spins are opposed in all of the Np–Ti pairs at 4.01 Å. The spins form alternating (100) layers, 2.0 to 4.0 Å apart.", "This is the lowest state found from 19 collinear starts. The list's distances and energies, per Np or Ti atom, are from rougher runs with fewer k-points, on the structure relaxed from parallel spins. With the two compared states relaxed and with the full k-points, this state lies 4.1 meV per Np or Ti atom below parallel spins. The order that is lowest in the list has no final run to set against this one, so the pattern of the opposed spins is in doubt. The gap depends on the order: in r²SCAN+U and on the same k-points, another state, with a net moment of 2.0 μB per formula unit, has a gap that is 0.05 eV narrower. The list leaves out further states, from −3.6 up.", "An order of the f orbitals strains the crystal by up to 1.0% and shifts atoms by up to 0.06 Å, which is averaged out in the structure that is given.", "The electrons with a U may settle in several states, and this is the lowest that a search found in this cell. The orbitals with a U have less symmetry than the starting structure, and the atoms were free to follow. An order of f orbitals can distort a crystal far more here than it really does."]}}